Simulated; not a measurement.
{"formula": "Rb2TlRhCl6", "space_group": "Fm-3m", "property": "effective masses", "method": {"name": "r²SCAN+rVV10 without spin–orbit coupling or phonons, as the bare bands' conductivity masses, averaged over each edge's carriers at 300 K", "program": "The DFT code and BoltzTraP2 26.3.1"}, "notes": ["The distance to the next band is the least at one k-point, among the states within 0.1 eV of the edge.", "Spin–orbit coupling on its heavy atoms can change the masses markedly.", "Coordinates of k are in the reciprocal axes of the conventional cell.", "The remaining notes are on the crystal's structure and ground state.", "In our tests on compounds of Rh, Ir, Pd, Pt or Au with oxygen or a halogen, the gap in r²SCAN+rVV10 was typically 30 to 50% narrower than HSE06's, which may itself be too wide.", "With spin–orbit coupling a gap in r²SCAN+rVV10 is usually too narrow, so it needn't be nearer the real one than the gap without."], "caution": "Some of these results are doubtful; see the notes after them.", "structure": {"cell": {"a": 10.465}, "sites": [["Rb", "8c", 0.25, 0.25, 0.25], ["Tl", "4a", 0, 0, 0], ["Rh", "4b", 0.5, 0.5, 0.5], ["Cl", "24e", 0.2758, 0, 0]], "relaxed_in": "r²SCAN+rVV10", "starting_structure": "a calculated one from the Alexandria database"}, "values": {"electron_mass_mₑ": 0.51, "electron_density_of_states_mass_mₑ": 5.3, "effective_density_of_conduction_states_at_300_K_per_cm3": 3.1e+20, "conduction_bottom_at": "near k = (0.5, 0.5, 0.06)", "distance_to_the_next_conduction_band_eV": 0.0, "hole_mass_mₑ": 3.3, "hole_density_of_states_mass_mₑ": 9.9, "effective_density_of_valence_states_at_300_K_per_cm3": 7.8e+20, "valence_top_at": "L", "distance_to_the_next_valence_band_eV": 0.0}, "ground_state": {"method": "r²SCAN+rVV10", "program": "dft", "energy_above_hull_meV_per_atom": 29, "magnetic_order": "none"}, "notes_on_the_results": {"notes": ["With spin–orbit coupling the valence top is at X, so the holes' masses may differ from these."], "on_the_method": {"known_error": "We have no test on bands as narrow as its holes', whose masses depend strongly on the functional, and whose real carriers often hop as small polarons."}}, "run_times": {"this_property": ["r²SCAN+rVV10 single point with band energies, 2 runs (10 atoms, 3×3×3 k-mesh): 6 s (bands at 16 k-points) and 7 s (bands at 1 k-point) on 4 vCPUs (Intel Xeon).", "r²SCAN+rVV10 single point with band energies, 5 runs (10 atoms, 3×3×3 k-mesh): from 9 s (bands at 246 k-points) to 14 s (bands at 320 k-points) on 16 vCPUs, summing to 51 s.", "BoltzTraP2, band interpolation and Boltzmann transport (10 atoms, 6 bands, 573 irreducible k-points): 12 s on 4 vCPUs (Intel Xeon).", "Together these used 15 vCPU-minutes."]}}